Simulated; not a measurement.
{"formula": "Ca5(PO4)3", "space_group": "P6_3/m", "property": "electric field gradients and quadrupole couplings", "method": {"name": "r²SCAN", "program": "dft", "known_error": "In our tests on 74 crystals, 83 quadrupole couplings of various elements lay typically 10% from the measured ones, and within 25% four times in five, though small ones can be far off."}, "notes": ["The gradients are for atoms at rest. Vzz is the tensor's principal value of largest size. A coupling is the size of eQVzz/h, for the isotope's tabulated quadrupole moment Q (Stone, IAEA, INDC(NDS)-0833, 2021). A site's number counts its element's sites in the structure's order."], "caution": "Some of these results are doubtful; see the notes after them.", "values": {"sites": {"Ca1": {"Vzz_1e21_V_per_m2": -2.17, "asymmetry": 0.0, "isotope": "43Ca", "quadrupole_coupling_size_MHz": 2.14, "highest_NQR_line_MHz": 0.46}, "Ca2": {"Vzz_1e21_V_per_m2": -3.48, "asymmetry": 0.12, "isotope": "43Ca", "quadrupole_coupling_size_MHz": 3.43, "highest_NQR_line_MHz": 0.734}, "P": {"Vzz_1e21_V_per_m2": 0.58, "asymmetry": 1.0}, "O1": {"Vzz_1e21_V_per_m2": 8.13, "asymmetry": 0.12, "Vzz_axis": "at right angles to c (towards a neighbouring P)", "isotope": "17O", "quadrupole_coupling_size_MHz": 5.03, "highest_NQR_line_MHz": 1.51}, "O2": {"Vzz_1e21_V_per_m2": 7.67, "asymmetry": 0.07, "Vzz_axis": "at right angles to c (towards a neighbouring P)", "isotope": "17O", "quadrupole_coupling_size_MHz": 4.75, "highest_NQR_line_MHz": 1.42}, "O3": {"Vzz_1e21_V_per_m2": 7.65, "asymmetry": 0.16, "Vzz_axis": "towards a neighbouring P", "isotope": "17O", "quadrupole_coupling_size_MHz": 4.73, "highest_NQR_line_MHz": 1.41}}}, "structure": {"cell": {"a": 9.514, "c": 6.766}, "sites": [["Ca", "4f", "1/3", "2/3", 0.0024], ["Ca", "6h", -0.0023, 0.2499, 0.25], ["P", "6h", 0.4035, 0.3718, 0.25], ["O", "6h", 0.1522, 0.6631, 0.25], ["O", "6h", 0.5344, 0.1259, 0.25], ["O", "12i", 0.0869, 0.3474, 0.567]], "relaxed_in": "r²SCAN", "starting_structure": "a calculated one from the Materials Project"}, "ground_state": {"method": "r²SCAN", "program": "dft", "energy_above_hull_meV_per_atom": 39, "magnetic_order": "none"}, "notes_on_the_results": {"notes": ["By Löwdin's projections, O1's p orbital along the axis of Vzz holds 1.56 electrons, and the two across it 1.77 each on average; O2's p orbital along the axis of Vzz holds 1.57 electrons, and the two across it 1.77 each on average; O3's p orbital along the axis of Vzz holds 1.57 electrons, and the two across it 1.77 each on average. These counts move charge from anions to cations, so they compare only between sites with like neighbours, and to about 0.03 electron. In our tests such counts followed large changes of a gradient, but not always those of about 10%.", "At Ca1, Ca2 and P, a coarser mesh of k-points may change the gradient by up to a quarter, or by 0.04 × 10²¹ V/m² where it is small.", "Where the asymmetry is near 1, Vzz's sign and axis say little.", "The remaining notes are on the crystal's structure and ground state.", "The ground state's Fermi level lies about 0.8 eV above a gap of about 3.8 eV, with 2 electrons between them for every 40 atoms."]}, "run_times": {"this_property": ["r²SCAN single point with electric field gradients, 2 runs (40 atoms): 14 s (150 k-points) and 26 s (288 k-points) on 16 vCPUs (AMD EPYC).", "r²SCAN single point (40 atoms, 216 k-points): 29 s on 16 vCPUs (AMD EPYC).", "Together these used 18 vCPU-minutes."]}}